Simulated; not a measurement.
{"formula": "Mg6CdZnO8", "space_group": "P4/mmm", "property": "point defect", "of": {"defect": "Al on Zn's site"}, "method": {"name": "r²SCAN supercell at one k-point, searched from several starting structures in PBEsol, relaxed in VASP, given its energies by single points in our DFT code, corrected for its size, and set against HSE06's band edges", "program": "VASP 6.6.1 for the supercells' structures, with our DFT code for their energies, our DFT code for the band edges and the permittivity, and pydefect 0.10.1 for the correction", "known_error": "Twenty donors' levels were 0.15 eV from measured ones on average, but the seven deeper than 0.1 eV were 0.4 off and the worst 1.4; formation energies were 0.5 eV off for Schottky and Frenkel pairs, nearly all in halides, and a like calculation of neutral oxygen vacancies was 0.8 eV off. All those tests but the oxygen vacancies' had VASP's energies for the supercells, and not our DFT code's. The cells weren't relaxed again in our DFT code, which would usually change the energies only slightly."}, "notes": ["Charges from +1 to −1 were calculated, in a supercell of 80 atoms whose images lie 9.6 Å apart. There, at one mean-value k-point, away from Γ, VASP relaxed eight defect structures with PBEsol, and then, with r²SCAN, the best at each charge that the defect held. A relaxation stops, often at its first step in the second functional, once it is predicted to gain under 4 meV more in the first or 8 meV in the second, and that gain is counted. One that runs out of steps may have up to 50 meV left. The size correction (after Kumagai and Oba) uses a static permittivity of 12.9 to 15.3 by axis.", "The remaining notes are on the crystal's structure and ground state.", "The gap of an oxide of Zn, Cd, In or tetravalent Sn in r²SCAN is often half the real one."], "caution": "Some of these results are doubtful; see the notes after them.", "values": {"host_band_gap_eV": 2.96, "stable_charges": [1, 0], "further_charges_may_be_stable": true, "transition_levels": [{"charges": "+1/0", "above_valence_band_eV": 2.94, "below_conduction_band_eV": 0.02, "kind": "shallow donor"}], "formation_energy_with_fermi_level_at_valence_band_top_eV": {"+1": -1.24, "0": 1.71}, "formation_energy_with_fermi_level_in_mid_gap_eV": 0.25, "growth_for_these_energies": {"favours_the_defect": "most", "chemical_potentials_from_elements_at_0_K_eV": {"Al": -4.73, "Zn": -0.76}, "in_equilibrium_with": ["the phases into which the crystal would decompose, in its place", "elemental Cd", "solid CdO from the Materials Project", "solid ZnO from the Materials Project", "solid ZnAl₂O₄ from the Materials Project"]}}, "structure": {"cell": {"a": 4.32, "c": 8.57}, "sites": [["Mg", "1a", 0, 0, 0], ["Mg", "1b", 0, 0, 0.5], ["Mg", "4i", 0, 0.5, 0.2565], ["Cd", "1c", 0.5, 0.5, 0], ["Zn", "1d", 0.5, 0.5, 0.5], ["O", "2e", 0, 0.5, 0.5], ["O", "2f", 0, 0.5, 0], ["O", "2g", 0, 0, 0.25], ["O", "2h", 0.5, 0.5, 0.2651]], "relaxed_in": "r²SCAN", "starting_structure": "a calculated one from the Materials Project"}, "ground_state": {"method": "r²SCAN", "program": "our DFT code", "energy_above_hull_meV_per_atom": 79, "magnetic_order": "none"}, "notes_on_the_results": {"notes": ["Aligned by the mean electrostatic potential, HSE06's valence-band top lies 0.78 eV below r²SCAN's, and its conduction-band bottom 0.14 eV above r²SCAN's, whose gap is 2.04 eV with the supercell's settings. Unless it is said below, a deep level stays put while those edges move, so its depth changes by that edge's shift.", "The formation energies and levels are from single points in our DFT code with r²SCAN, at the same k-point, on the structures that VASP relaxed: the perfect cell's and the defect's at a charge of +1. The elements' energies are our DFT code's too, as the chemical potentials are. The structures, the spins, the orbitals that decide which states count and the band masses are VASP's. So are r²SCAN's own gap and band edges above.", "The level (+1/0) is shallow: no deeper state of its electron was found by a search that began in PBEsol, and a hydrogen-like model with a calculated band mass of 0.3 free-electron masses binds it by roughly 0.019 eV.", "At a charge of +1, it has 6 O at 1.91 to 1.98 Å, where Zn had 6 O at 2.01 to 2.16 Å.", "These energies put the crystal 79 meV per atom above its competing phases of other formulas, so it is taken as level with them, which narrows the chemical potentials' range or fixes them.", "At a charge of −1 the extra electrons spread widely from each of the search's usual starting structures that settled in PBEsol, whose conduction band lies too low. So three distorted starting structures were relaxed again at a k-point where that band lies 1.18 eV higher. None gave a settled structure with those electrons localised in the gap. A DX centre isn't ruled out.", "O₂ is taken as no richer than at 1000 K and 1 bar, and all else is at 0 K. With the Fermi level less than 1.24 eV above the valence-band top its energy is below zero, so it would form until it had pushed the Fermi level back. No growth is in equilibrium with so unstable a crystal. Its own atoms' chemical potentials are on average 0.08 eV higher than those that are used, and one element's may be many times that, which would shift the formation energies, but not the levels.", "Only the nearest neighbours are listed, so longer bonds may be left out. HSE06 often makes so wide a gap too narrow, by a few tenths of an eV or, in the widest, by over 2 eV, so levels may lie further from one edge or both than is given, and one just inside the true gap may be missed. The edges' error also passes into the formation energies of charged states, and of those with a shallow or localised carrier.", "Another form of this crystal is 1 meV per atom lower, so this one may be unstable to a distortion that this supercell can't hold."]}, "run_times": {"this_property": ["Our DFT code, r²SCAN single point (16 atoms, 64 k-points): 8 s on 4 vCPUs (Intel Xeon).", "Our DFT code, HSE06 single point (16 atoms, 64 k-points): 21 s on 16 vCPUs (Intel Xeon).", "Our DFT code, r²SCAN single point with band energies (16 atoms, 128 k-points, bands at 4 k-points): 10 s on 4 vCPUs (Intel Xeon).", "Our DFT code, r²SCAN DFPT Γ-point phonons, permittivity and Born charges with their ground state (16 atoms, 64 k-points, further k-points of its own for the field's response): 37 s on 16 vCPUs (AMD EPYC).", "pydefect, finite-size charge corrections, 7 runs: 2 to 3 s each on 4 vCPUs (AMD EPYC), summing to 17 s.", "Our DFT code, r²SCAN single point, 2 runs (80 atoms, 1 k-point): 6 s and 45 s (charged cell) on 4 vCPUs (Intel Xeon).", "Its runs, timed or not, include those on the perfect crystal, and any on an element, but not those behind its hull of competing phases."]}}